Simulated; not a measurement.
{"formula": "PbMoO4", "space_group": "I4_1/a", "property": "the optical frequencies, with the atoms that move in each", "method": {"name": "lattice dynamics at Γ, starting from the crystal as relaxed in SCAN", "program": "VASP 6.6.1", "run_in": "SCAN", "as_run": ["VASP calculated the vibrations at Γ from displacements in SCAN, for the relaxed crystal."], "in_general": "The harmonic frequencies at the zone centre of the primitive cell are calculated in the ground state's own method and magnetic order, for a metal or an insulator. They leave out the longitudinal shift, anharmonicity and the rest of the zone, so they can't show that a crystal is stable. Against 15 or more crystals' measurements, r²SCAN's and HSE06's highest frequency was typically 2 or 3% off, more if soft. Our DFT code gives the force constants, or VASP the forces on displaced atoms, from which our own scripts take them. The scripts impose the crystal's symmetry and the acoustic sum rule, and find the modes."}, "notes": ["VASP calculated the vibrations at Γ from displacements in SCAN, for the relaxed crystal."], "values": {"lowest_optical_vibration_at_Γ_in_cm⁻¹": 63, "highest_vibration_at_Γ_without_the_longitudinal_shift_in_cm⁻¹": 885}, "structure": {"origin_choice": 2, "cell": {"a": 5.442, "c": 12.014}, "sites": [["Pb", "4a", 0, 0.25, 0.125], ["Mo", "4b", 0, 0.25, 0.625], ["O", "16f", 0.1413, 0.0177, 0.7065]], "relaxed_in": "SCAN", "starting_structure": "a measured one from the Crystallography Open Database"}, "notes_on_the_results": {"notes": ["Optical vibrations at Γ in cm⁻¹, each with the element that has the largest share of its kinetic energy: 63 (×2, 97% Pb), 72 (43% Pb), 74 (99% Pb), 77 (70% Mo), 88 (×2, 38% Pb), 111 (×2, 94% O), 114 (×2, 51% Mo), 182 (100% O), 200 (×2, 83% O), 213 (100% O), 258 (85% O), 299 (×2, 81% O), 318 (100% O), 319 (100% O), 358 (97% O), 361 (×2, 92% O), 372 (95% O), 392 (100% O), 759 (×2, 77% O), 765 (81% O), 766 (×2, 76% O), 782 (74% O), 885 (100% O), 885 (100% O). In a polar crystal these are the transverse frequencies.", "Each element's frequency in cm⁻¹, if one of its atoms moved in every primitive cell, all in step, with the other atoms held, as a root mean square over sites and directions: Pb 69, Mo 392 and O 479. The root mean square of all the frequencies at Γ, with the three acoustic ones as zero, is 424 cm⁻¹."]}, "run_times": {"this_calculation": ["VASP, SCAN forces in one displaced cell for Γ phonons, 14 runs (12 atoms, 75 k-points): 2.0 to 3.9 min each on 16 vCPUs, summing to 46 min."]}}